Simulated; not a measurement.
{"formula": "MnS2", "space_group": "Pnnm", "property": "electric field gradients and quadrupole couplings", "method": {"name": "r²SCAN", "program": "dft", "known_error": "In our tests on 74 crystals, none a known magnet or with a U, 83 quadrupole couplings lay typically 10% from the measured ones, but small ones can be far off, and in four salts with nearly degenerate d orbitals Fe's Mössbauer splittings were mostly 1.6 to 3 times too large."}, "notes": ["The gradients are for atoms at rest. Vzz is the tensor's principal value of largest size. A coupling is the size of eQVzz/h, for the isotope's tabulated quadrupole moment Q (Stone, IAEA, INDC(NDS)-0833, 2021).", "The gradients are those of the magnetic state, whose order, uneven filling of the orbitals or slight distortion can give a site a gradient or an asymmetry that the structure's symmetry forbids. Where it makes a site's atoms differ, the largest is given. An NQR line leaves out the hyperfine field of that order, which would split it.", "The remaining notes are on the crystal's structure and ground state.", "Without a U, r²SCAN can turn an insulating sulfide or selenide with moments into a metal, as r²SCAN did GaV₄S₈ in our tests, though most such metals had no gap in HSE06 either.", "r²SCAN can give a metal moments that are too large, or that the real one lacks, and can choose the wrong order.", "r²SCAN's large moments on Mn made several metals' volumes over 5% too large in our tests."], "caution": "Some of these results are doubtful; see the notes after them.", "structure": {"cell": {"a": 5.058, "b": 5.936, "c": 3.481}, "sites": [["Mn", "2a", 0, 0, 0], ["S", "4g", 0.223, 0.3685, 0]], "relaxed_in": "r²SCAN", "starting_structure": "a calculated one from the Materials Project"}, "values": {"sites": {"Mn": {"Vzz_1e21_V_per_m2": 1.45, "asymmetry": 0.27, "Vzz_axis": "towards a neighbouring S", "isotope": "55Mn", "quadrupole_coupling_size_MHz": 11.6, "highest_NQR_line_MHz": 3.43}, "S": {"Vzz_1e21_V_per_m2": -4.29, "asymmetry": 0.85, "isotope": "33S", "quadrupole_coupling_size_MHz": 7.21, "highest_NQR_line_MHz": 4.01}}}, "ground_state": {"method": "r²SCAN", "program": "dft", "energy_above_hull_meV_per_atom": 160, "magnetic_order": "ferromagnetic"}, "notes_on_the_results": {"notes": ["By Löwdin's projections, Mn's d orbitals hold 5.38 electrons, and dxy + dx²−y² − (dxz + dyz)/2 − dz² is −0.04, with z along the axis of Vzz. These counts move charge from anions to cations, so they compare only between sites with like neighbours, and to about 0.03 electron. A positive imbalance makes Vzz more positive, but uneven p orbitals, which aren't counted, often outweigh it.", "At S, a coarser mesh of k-points may change the gradient by up to a quarter, or by 0.04 × 10²¹ V/m² where it is small.", "Where the asymmetry is near 1, Vzz's sign and axis say little.", "The remaining notes are on the crystal's structure and ground state.", "The crystal lies 160 meV per atom above another structure of this formula, one built by analogy with a form of VS₂, in space group P-3m1."]}, "run_times": {"this_property": ["r²SCAN single point with electric field gradients, 2 runs (6 atoms, spin-polarised): 24 s (1,792 k-points) and 30 s (3,740 k-points) on 16 vCPUs (AMD EPYC).", "r²SCAN single point (6 atoms, 840 k-points, spin-polarised): 31 s on 4 vCPUs (AMD EPYC).", "Together these used 16 vCPU-minutes."]}}